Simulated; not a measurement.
{"formula": "C12H15N2O4Re", "space_group": "P-1", "property": "Bader charges", "method": {"name": "r²SCAN+rVV10, with Bader's analysis of the density", "program": "our DFT code", "known_error": "In our tests on over 100 crystals, our DFT code's and VASP's mean charges of an element differed by 0.01 e in the median, and by about 0.3 e at most, in perchlorates, where our DFT code's match a calculation with all the electrons."}, "notes": ["Sites are numbered by element in the order of the structure's list, and are given only where an element's atoms differ by 0.05 e or more.", "A Bader charge is not an oxidation state: in a salt it's usually smaller, and in an alloy it also counts how the atoms share the space.", "Our own script averages the atoms' charges, and gives any maximum of the density on a bond between two like atoms of a non-metal or metalloid to those atoms.", "The values leave out spin–orbit coupling.", "The remaining notes are on the crystal's structure and ground state.", "In a crystal of molecules, the gap in r²SCAN+rVV10 was typically 35 to 45% narrower than by G₀W₀ in our tests."], "structure": {"cell": {"a": 7.84, "b": 9.369, "c": 10.491, "alpha": 65.25, "beta": 78.56, "gamma": 68.27}, "sites": [["N", "2i", 0.2166, 0.3948, 0.1999], ["N", "2i", 0.2274, 0.6399, 0.0653], ["H", "2i", 0.0155, 0.6629, 0.3292], ["H", "2i", 0.0947, 0.8896, 0.9533], ["H", "2i", 0.1302, 0.011, 0.2797], ["H", "2i", 0.1313, 0.5724, 0.5978], ["H", "2i", 0.1647, 0.0496, 0.6707], ["H", "2i", 0.1939, 0.4811, 0.4182], ["H", "2i", 0.2273, 0.259, 0.4154], ["H", "2i", 0.2447, 0.6653, 0.3128], ["H", "2i", 0.209, 0.8483, 0.1011], ["H", "2i", 0.2687, 0.2918, 0.0427], ["H", "2i", 0.286, 0.6064, 0.8685], ["H", "2i", 0.3108, 0.1417, 0.3073], ["H", "2i", 0.3404, 0.8286, 0.9482], ["H", "2i", 0.4253, 0.631, 0.5497], ["H", "2i", 0.4406, 0.8732, 0.5815], ["Re", "2i", 0.3772, 0.1928, 0.7853], ["C", "2i", 0.0075, 0.0893, 0.3163], ["C", "2i", 0.0186, 0.2214, 0.3395], ["C", "2i", 0.1385, 0.677, 0.614], ["C", "2i", 0.1576, 0.9441, 0.6561], ["C", "2i", 0.1608, 0.591, 0.3216], ["C", "2i", 0.2015, 0.2473, 0.3224], ["C", "2i", 0.201, 0.5432, 0.1991], ["C", "2i", 0.2169, 0.8129, 0.0134], ["C", "2i", 0.2519, 0.3987, 0.0647], ["C", "2i", 0.2593, 0.5525, 0.9803], ["C", "2i", 0.3038, 0.7098, 0.5867], ["C", "2i", 0.3129, 0.8449, 0.6062], ["O", "2i", 0.1853, 0.1831, 0.8982], ["O", "2i", 0.313, 0.2606, 0.6149], ["O", "2i", 0.4646, 0.3309, 0.7964], ["O", "2i", 0.4578, 1.0019, 0.1701]], "relaxed_in": "r²SCAN+rVV10", "starting_structure": "a measured one from the Crystallography Open Database"}, "values": {"mean_charges_e": {"N": -1.32, "H": 0.09, "Re": 2.89, "C": 0.19, "O": -0.95}, "charges_of_unlike_sites_e": {"H1": 0.08, "H2": 0.08, "H3": 0.06, "H4": 0.04, "H5": 0.06, "H6": 0.08, "H7": 0.09, "H8": 0.08, "H9": 0.07, "H10": 0.18, "H11": 0.15, "H12": 0.1, "H13": 0.08, "H14": 0.07, "H15": 0.05, "C1": -0.04, "C2": -0.02, "C3": -0.05, "C4": -0.05, "C5": -0.01, "C6": 0.32, "C7": 1.07, "C8": 0.34, "C9": 0.39, "C10": 0.4, "C11": -0.04, "C12": -0.05}, "mean_basin_volumes_Å3": {"N": 11.5, "H": 6.1, "Re": 12.1, "C": 10.3, "O": 18.5}}, "ground_state": {"method": "r²SCAN+rVV10", "program": "our DFT code", "energy_above_hull_meV_per_atom": 152, "magnetic_order": "none"}, "notes_on_the_results": {"notes": ["The remaining notes are on the crystal's structure and ground state.", "Its volume ends 5% smaller than in the measured structure from which it began. The calculation leaves out thermal and zero-point expansion."]}, "run_times": {"this_property": ["Our DFT code, r²SCAN+rVV10 single point with Bader charges (68 atoms, 60 k-points): 59 s on 16 vCPUs (Intel Xeon)."]}}